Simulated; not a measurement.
{"formula": "Hf3Pt4Sb4", "space_group": "I-42m", "property": "Bader charges", "method": {"name": "r²SCAN, with Bader's analysis of the density", "program": "our DFT code", "known_error": "In our tests on over 100 crystals, our DFT code's and VASP's mean charges of an element differed by 0.01 e in the median, and by about 0.3 e at most, in perchlorates, where our DFT code's match a calculation with all the electrons."}, "notes": ["Sites are numbered by element in the order of the structure's list, and are given only where an element's atoms differ by 0.05 e or more.", "A Bader charge is not an oxidation state: in a salt it's usually smaller, and in an alloy it also counts how the atoms share the space.", "Our own script averages the atoms' charges, and gives any maximum of the density on a bond between two like atoms of a non-metal or metalloid to those atoms.", "The values leave out spin–orbit coupling.", "The remaining notes are on the crystal's structure and ground state.", "With spin–orbit coupling a gap in r²SCAN is usually too narrow, so it needn't be nearer the real one than the gap without."], "caution": "The crystal's structure or ground state is in some doubt; see the notes after the results.", "structure": {"cell": {"a": 6.36, "c": 12.472}, "sites": [["Hf", "2a", 0, 0, 0], ["Hf", "4d", 0, 0.5, 0.25], ["Pt", "8i", 0.2345, 0.2345, 0.1312], ["Sb", "4c", 0, 0.5, 0], ["Sb", "4e", 0, 0, 0.2665]], "relaxed_in": "r²SCAN", "starting_structure": "a calculated one from the Open Quantum Materials Database"}, "values": {"mean_charges_e": {"Hf": 1.83, "Pt": -1.48, "Sb": 0.1}, "charges_of_unlike_sites_e": {"Sb1": -0.02, "Sb2": 0.23}, "mean_basin_volumes_Å3": {"Hf": 14.2, "Pt": 26.2, "Sb": 26.2}}, "ground_state": {"method": "r²SCAN", "program": "our DFT code", "energy_above_hull_meV_per_atom": 0, "magnetic_order": "none"}, "notes_on_the_results": {"notes": ["The remaining notes are on the crystal's structure and ground state.", "Without spin–orbit coupling, a narrow gap in r²SCAN of a compound of Sb, Te, Hg or Tl can be too wide as well as too narrow."]}, "run_times": {"this_property": ["Our DFT code, r²SCAN single point with Bader charges (11 atoms, 147 k-points): 33 s on 4 vCPUs (AMD EPYC)."]}}